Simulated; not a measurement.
{"material": "amorphous B₅₀H₂₃N₁₉Si₈ at 1.718 g/cm³", "family": "covalent amorphous films", "design": {"base": "B", "second": "N", "second_percent": 19, "third": "H", "third_percent": 23, "fourth": "Si", "fourth_percent": 8, "packing": 68}, "nominal_atomic_percent": {"B": 50.0, "H": 23.0, "N": 19.0, "Si": 8.0}, "method": "One cell of this glass, which learned potentials quenched from the melt and DFT then relaxed. One cell's values scatter about the glass's. Springs hindered gas molecules from forming while it was hot, and where there is Si they also hinder any O from bonding to C or H. The density is an input. So fast a quench leaves far more dangling bonds than a real film has, and the composition may really crystallise or unmix. VASP then calculated the cells in r²SCAN+rVV10 at one k-point, without spin. A cell counts as relaxed if no force is over 0.15 eV/Å. A learned potential proposes how the ions follow a strain or a field, and directions in which it slides are pinned. That can leave one cell's modulus a fifth too high. The moduli are Voigt's averages, an upper bound. Neighbours are counted within 0.4 Å of the sum of their covalent radii but not across four-membered rings, and their means are over the atoms other than hydrogen. The mean bond length averages each kind of bond's median, and leaves out bonds to hydrogen. The formation energy is from the elements' crystals and molecules, whose runs had their own cutoff and k-meshes, with no correction. The electrons' responses are plain r²SCAN's. The spectrum is of independent electrons on a finer mesh, with the empty bands raised by HSE06's shift. The index is at 633 nm, from ε∞ in a finite field, with that spectrum's dispersion. A defect's absorption can pull a cell's index below √ε∞.", "check_against_measurements": {"summary": "Against measurements on deposited films, at their measured densities, this method's mean error, and its root-mean-square error in a change, were: Young's modulus 15% high and 31% (9 cases, and 4 with no value); index 31% high and 76% (10 cases, and 7 with no value); dielectric constant κ 4% low and 23% (13 cases, and 1 with no value). Over amorphous materials of all sorts, they were 1% high and 2% for 50 bond lengths, and 1% high and 13% for 53 coordination numbers. The index did no better than predicting no change. No formation energy or thermal conductivity was compared.", "properties": {"Young's modulus": {"bar": "missed, with an error in a change of 31%, against a bar of 22% and 143% for predicting no change", "least_change_taken_as_resolved": "37%"}, "dielectric constant κ": {"bar": "missed, with an error in a change of 23%, against a bar of 15% and 40% for predicting no change", "least_change_taken_as_resolved": "27%"}, "mean bond length": {"bar": "missed, with an error in a change of 2.7% among films, against a bar of 2% and 22% for predicting no change", "least_change_taken_as_resolved": "4%"}, "mean coordination number": {"bar": "missed, with an error in a change of 13% (15% among films), against a bar of 10% and 69% for predicting no change", "least_change_taken_as_resolved": "17%"}}, "failed": {"refractive index": "an error in a change of 76%, against a bar of 3.5% and 18% for predicting no change"}}, "atoms_in_the_cell": {"B": 59, "H": 27, "N": 22, "Si": 9}, "density_g_per_cm3": 1.718, "youngs_modulus_gpa": 95.645, "mean_coordination": 4.322, "mean_bond_length_angstrom": 1.721, "formation_energy_ev_per_atom": -0.247, "pressure_gpa": -2.27, "bulk_modulus_gpa": 60.439, "shear_modulus_gpa": 38.684, "failures": [], "structure_from_the_learned_potential": {"cubic_cell_side_angstrom": 10.582, "positions_angstrom": {"B": [[7.979, 3.238, 1.217], [4.081, 4.213, 5.489], [8.95, 3.689, 10.233], [1.801, 1.732, 2.098], [10.34, 9.484, 4.059], [10.349, 7.814, 8.793], [10.416, 1.062, 0.572], [4.618, 3.028, 6.882], [6.997, 5.361, 10.03], [1.837, 3.042, 7.948], [9.525, 2.496, 0.814], [6.407, 8.216, 5.129], [5.404, 10.015, 3.588], [6.453, 2.747, 0.193], [8.906, 7.769, 5.108], [2.822, 8.643, 0.506], [3.423, 2.585, 5.498], [1.802, 2.607, 6.152], [9.354, 1.139, 4.21], [5.446, 5.503, 0.061], [7.313, 3.368, 9.337], [8.023, 2.142, 10.453], [0.152, 6.53, 9.944], [1.41, 8.051, 2.63], [2.008, 9.533, 7.373], [10.004, 7.034, 7.301], [0.33, 5.94, 8.298], [9.203, 7.587, 10.089], [2.864, 4.136, 9.112], [0.099, 10.294, 6.16], [2.08, 10.463, 1.703], [7.349, 4.472, 2.173], [8.674, 7.422, 8.365], [8.311, 6.181, 9.499], [8.575, 0.642, 9.738], [3.171, 9.587, 9.628], [6.682, 5.766, 1.216], [4.878, 8.53, 7.182], [6.918, 1.404, 3.514], [2.853, 5.384, 6.391], [8.147, 5.005, 0.737], [5.846, 4.187, 9.6], [2.535, 4.212, 0.26], [1.34, 4.224, 6.549], [4.432, 3.923, 3.922], [9.469, 6.064, 0.311], [3.101, 1.887, 7.036], [4.66, 4.955, 6.938], [9.756, 5.069, 9.459], [4.561, 4.078, 8.462], [3.612, 2.66, 8.439], [4.603, 8.848, 8.771], [7.812, 9.77, 3.883], [0.718, 8.265, 5.34], [3.514, 5.498, 8.193], [8.482, 10.388, 7.456], [9.115, 5.7, 7.949], [1.82, 5.069, 7.967], [2.37, 3.966, 5.2]], "H": [[6.832, 6.884, 1.627], [1.739, 3.411, 0.678], [7.464, 6.745, 6.16], [3.431, 0.324, 10.123], [8.921, 8.204, 3.066], [7.855, 10.243, 6.445], [10.47, 2.825, 4.571], [1.24, 6.806, 10.331], [0.226, 4.494, 6.231], [3.74, 1.79, 4.674], [4.3, 9.579, 3.591], [6.405, 9.985, 0.169], [3.197, 0.689, 7.044], [2.656, 6.454, 5.884], [9.41, 6.485, 3.2], [0.954, 2.496, 8.54], [1.944, 4.251, 4.125], [8.538, 4.926, 7.245], [7.156, 4.572, 3.345], [5.649, 5.589, 6.757], [0.973, 1.863, 5.768], [5.666, 2.468, 6.772], [7.78, 8.091, 7.962], [7.351, 3.061, 8.187], [6.955, 2.566, 3.712], [8.883, 8.505, 0.193], [1.518, 2.704, 2.703]], "N": [[9.939, 0.249, 10.043], [8.078, 0.589, 3.751], [2.09, 9.004, 1.729], [3.035, 0.947, 2.165], [3.204, 7.291, 0.32], [5.334, 8.242, 6.017], [10.29, 0.144, 4.82], [6.514, 9.232, 4.058], [7.585, 7.385, 5.383], [5.059, 2.201, 0.592], [9.718, 2.503, 3.966], [1.948, 9.836, 8.691], [7.786, 10.575, 8.699], [1.341, 9.311, 6.225], [8.985, 8.824, 3.884], [0.987, 0.777, 1.362], [10.132, 7.533, 5.847], [4.512, 3.421, 2.684], [1.258, 6.638, 2.244], [9.955, 10.392, 7.385], [5.683, 0.774, 3.117], [0.869, 8.586, 3.896]], "Si": [[9.58, 3.492, 2.532], [10.231, 5.805, 2.184], [4.556, 1.348, 9.612], [2.187, 6.045, 0.889], [0.145, 9.758, 8.886], [4.313, 6.886, 9.557], [6.112, 10.163, 9.285], [4.396, 4.025, 0.896], [4.549, 1.703, 2.243]]}}, "structure_relaxed_by_dft": {"cubic_cell_side_angstrom": 10.582, "positions_angstrom": {"B": [[7.981, 3.252, 1.206], [3.973, 4.196, 5.46], [8.906, 3.7, 10.196], [1.789, 1.712, 2.132], [10.353, 9.458, 4.026], [10.335, 7.865, 8.822], [10.417, 1.063, 0.616], [4.539, 3.03, 6.835], [7.04, 5.233, 10.025], [1.825, 3.047, 7.967], [9.449, 2.45, 0.866], [6.417, 8.24, 5.137], [5.418, 10.014, 3.562], [6.457, 2.732, 0.171], [8.93, 7.774, 5.098], [2.842, 8.63, 0.508], [3.3, 2.546, 5.455], [1.736, 2.578, 6.159], [9.356, 1.107, 4.186], [5.474, 5.486, 0.1], [7.328, 3.306, 9.279], [8.071, 2.156, 10.403], [0.176, 6.552, 9.983], [1.448, 8.021, 2.661], [2.042, 9.55, 7.371], [10.007, 7.06, 7.331], [0.359, 5.965, 8.315], [9.206, 7.615, 10.125], [2.889, 4.162, 9.099], [0.136, 10.346, 6.153], [2.067, 10.435, 1.725], [7.501, 4.501, 2.226], [8.668, 7.429, 8.425], [8.348, 6.166, 9.578], [8.62, 0.674, 9.708], [3.201, 9.51, 9.596], [6.681, 5.803, 1.227], [4.908, 8.551, 7.2], [6.948, 1.386, 3.446], [2.771, 5.333, 6.324], [8.203, 5.04, 0.747], [5.831, 4.195, 9.527], [2.542, 4.225, 0.232], [1.289, 4.221, 6.578], [4.395, 3.927, 3.915], [9.514, 6.095, 0.353], [3.079, 1.894, 7.044], [4.57, 4.937, 6.867], [9.811, 5.058, 9.492], [4.533, 4.107, 8.429], [3.598, 2.646, 8.429], [4.656, 8.815, 8.799], [7.82, 9.749, 3.826], [0.753, 8.24, 5.38], [3.531, 5.514, 8.229], [8.521, 10.475, 7.451], [9.132, 5.704, 7.998], [1.811, 5.083, 7.937], [2.246, 3.884, 5.167]], "H": [[6.842, 6.932, 1.616], [1.78, 3.405, 0.689], [7.495, 6.798, 6.193], [3.57, 0.277, 10.23], [8.934, 8.178, 3.023], [7.905, 10.386, 6.424], [10.482, 2.795, 4.571], [1.233, 6.903, 10.406], [0.16, 4.471, 6.272], [3.616, 1.746, 4.631], [4.309, 9.586, 3.566], [6.421, 10.056, 0.188], [3.204, 0.697, 7.018], [2.584, 6.402, 5.796], [9.453, 6.482, 3.222], [0.949, 2.515, 8.584], [1.784, 4.151, 4.098], [8.564, 4.953, 7.265], [7.083, 4.669, 3.332], [5.544, 5.579, 6.621], [0.872, 1.836, 5.841], [5.592, 2.484, 6.679], [7.776, 8.085, 8.002], [7.332, 2.944, 8.142], [6.997, 2.549, 3.643], [8.885, 8.53, 0.24], [1.535, 2.703, 2.711]], "N": [[9.995, 0.3, 10.034], [8.102, 0.562, 3.666], [2.092, 8.981, 1.733], [3.029, 0.945, 2.118], [3.258, 7.281, 0.344], [5.344, 8.269, 6.021], [10.281, 0.098, 4.799], [6.525, 9.234, 4.042], [7.61, 7.416, 5.396], [5.095, 2.24, 0.585], [9.702, 2.486, 3.988], [1.99, 9.844, 8.697], [7.819, 10.568, 8.706], [1.346, 9.331, 6.238], [8.998, 8.799, 3.84], [0.938, 0.739, 1.454], [10.143, 7.543, 5.87], [4.461, 3.414, 2.676], [1.303, 6.593, 2.266], [9.995, 10.47, 7.382], [5.701, 0.77, 3.065], [0.885, 8.55, 3.921]], "Si": [[9.453, 3.544, 2.614], [10.287, 5.795, 2.221], [4.549, 1.335, 9.597], [2.22, 6.042, 0.875], [0.18, 9.793, 8.881], [4.369, 6.872, 9.561], [6.142, 10.179, 9.29], [4.383, 4.029, 0.923], [4.541, 1.702, 2.232]]}}, "run_times": ["melt and quenches on learned NEPs in LAMMPS, and an anneal on PET-MAD-S 1.6, 6 runs (117 to 122 atoms): 3,498 to 6,698 s each on 4 vCPUs (AMD EPYC, Intel Xeon).", "r²SCAN+rVV10 relaxation in VASP, 5 runs (117 to 122 atoms): 390 to 1,374 s each on 16 vCPUs (AMD EPYC, Intel Xeon).", "r²SCAN response to a field in VASP, 2 runs (117 to 122 atoms): 561 to 624 s each on 16 vCPUs (Intel Xeon).", "r²SCAN+rVV10 force constants in VASP, 2 runs (117 to 122 atoms): 424 to 728 s each on 16 vCPUs (AMD EPYC, Intel Xeon).", "r²SCAN+rVV10 elastic constants in VASP, 5 runs (117 to 122 atoms): 727 to 1,345 s each on 16 vCPUs (AMD EPYC, Intel Xeon).", "HSE06 levels in VASP, 3 runs (117 to 122 atoms): 61 to 337 s each on 16 vCPUs (AMD EPYC, Intel Xeon).", "r²SCAN optical spectrum in VASP, 3 runs (117 to 122 atoms): 453 to 635 s each on 16 vCPUs (AMD EPYC).", "r²SCAN response to a field in VASP, with no result: 74 s on 16 vCPUs (AMD EPYC)."]}